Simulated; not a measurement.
{"material": "amorphous Ga₀.₉Al₀.₁O₁.₅ on GaN", "family": "amorphous insulators on GaN and silicon carbide", "design": {"channel": "GaN", "host": "Ga", "guest": "Al", "share": 0.1, "nitrogen": 0}, "what": "one periodic stack of amorphous Ga₀.₉Al₀.₁O₁.₅ and GaN(0001), with two interfaces", "formula": "Al5Ga167H18N120O87", "method": "Quenched from the melt with the learned potential PET-MAD, and partly relaxed in r²SCAN with the channel's inner planes held. The barriers use this stack's line-up, HSE06 edges for the channel, and dielectric-dependent PBE0 edges for the vibrating glass. The channel is two mirrored halves, whose backs are capped with hydrogen and face each other across a gap.", "check_against_measurements": {"summary": "Barriers for holes were compared with 18 photoemission values from three groups, mostly of simple oxides on GaN. A change of insulator within one group's values was 0.63 eV off, against 1.03 eV for predicting no change, but among the metal oxides alone it was hardly better than predicting no change. Barriers for electrons failed the same check (1.6 eV off, no better than no change), and oxynitrides, the interface's own dipole and the other properties are unchecked.", "properties": {"barrier for holes": {"bar": "missed, with an error in a change of 0.63 eV, where 0.5 was allowed and predicting no change gives 1.03", "least_change_taken_as_resolved": "0.65 eV"}}, "failed": {"barrier for electrons": "an error in a change of 1.63 eV, against a bar of 0.50 and 1.60 for predicting no change"}}, "known_limit": "Against 12 measured cases on GaN and SiC, ten of this method's conduction edges were within about 0.8 eV, as often high as low. MgO's was about 3 eV too low, and that of an oxide of Al and Ti 1.5 eV too high. So a change in the barrier for electrons between insulators was no better than predicting none.", "caveats": ["By our own rule, a cell is partly crystallised if its cations' strongest Bragg peak is over half a perfect crystal's. Glassy ones have 0.15 to 0.4 of it, and some lie between.", "The hybrid's gaps of these glasses can miss those of real films by about 2 eV either way. Silica's is 9.9 eV against a measured 8.9 (Afanas'ev and Stesmans, 2000), and MgO's barriers on GaN are 2.3 eV for holes and 0.1 for electrons, against a measured 1.2 and 2.8 (Supardan and colleagues, 2019)."], "against_photoemission": "This very pair wasn't compared. In the check's Ga₂O₃ on GaN, the insulator's conduction edge over the channel's valence edge is 0.38 eV below one group's measured value, and the barrier for holes is within 0.1 eV of one group's measured value. This design may miss by another amount.", "quench_ps": 14.1, "partly_crystallised": false, "strongest_bragg_peak_of_the_cations": 0.165, "barriers_ev": {"electrons": 0.179, "holes": 1.603}, "r2scan_gap_at_one_k_point_ev": 2.099, "largest_force_left_ev_angstrom": 0.24, "structure_from_learned_potential": {"lattice_angstrom": [[9.567, 5.524, 0.0], [-9.567, 5.524, 0.0], [0.0, 0.0, 48.096]], "sites_fractional": [["Ga", 0.0026, 0.4991, 0.5834], ["Ga", 0.1694, 0.836, 0.5815], ["Ga", 0.0003, 0.0035, 0.5823], ["Ga", 0.1634, 0.331, 0.5843], ["Ga", 0.3362, 0.6616, 0.5863], ["Ga", 0.3388, 0.1731, 0.582], ["Ga", 0.5003, 0.5016, 0.5797], ["Ga", 0.6676, 0.8356, 0.5852], ["Ga", 0.5033, 0.0005, 0.5817], ["Ga", 0.668, 0.3382, 0.5832], ["Ga", 0.8377, 0.6721, 0.581], ["Ga", 0.8345, 0.1668, 0.5849], ["N", 0.1723, 0.6682, 0.5713], ["N", 0.3375, 0.0033, 0.5694], ["N", 0.169, 0.1688, 0.5702], ["N", 0.3284, 0.4962, 0.5695], ["N", 0.4994, 0.8302, 0.5709], ["N", 0.504, 0.3364, 0.5683], ["N", 0.6702, 0.6729, 0.5699], ["N", 0.8313, 0.9995, 0.5701], ["N", 0.67, 0.1707, 0.5708], ["N", 0.8361, 0.5031, 0.5695], ["N", 0.004, 0.8387, 0.5689], ["N", 0.9986, 0.3306, 0.57], ["Ga", 0.1681, 0.6665, 0.53], ["Ga", 0.3341, 0.0007, 0.529], ["Ga", 0.1671, 0.1675, 0.5295], ["Ga", 0.3314, 0.4994, 0.5294], ["Ga", 0.4996, 0.8318, 0.53], ["Ga", 0.5009, 0.3335, 0.5285], ["Ga", 0.6676, 0.6687, 0.5292], ["Ga", 0.8324, 0.9996, 0.5297], ["Ga", 0.668, 0.1678, 0.5297], ["Ga", 0.8338, 0.5, 0.5293], ["Ga", 0.0007, 0.8344, 0.5287], ["Ga", 0.9996, 0.3325, 0.5297], ["N", 0.0, 0.5, 0.5161], ["N", 0.1667, 0.8333, 0.5161], ["N", 0.0, 0.0, 0.5161], ["N", 0.1667, 0.3333, 0.5161], ["N", 0.3333, 0.6667, 0.5161], ["N", 0.3333, 0.1667, 0.5161], ["N", 0.5, 0.5, 0.5161], ["N", 0.6667, 0.8333, 0.5161], ["N", 0.5, 0.0, 0.5161], ["N", 0.6667, 0.3333, 0.5161], ["N", 0.8333, 0.6667, 0.5161], ["N", 0.8333, 0.1667, 0.5161], ["Ga", 0.0, 0.5, 0.4754], ["Ga", 0.1667, 0.8333, 0.4754], ["Ga", 0.0, 0.0, 0.4754], ["Ga", 0.1667, 0.3333, 0.4754], ["Ga", 0.3333, 0.6667, 0.4754], ["Ga", 0.3333, 0.1667, 0.4754], ["Ga", 0.5, 0.5, 0.4754], ["Ga", 0.6667, 0.8333, 0.4754], ["Ga", 0.5, 0.0, 0.4754], ["Ga", 0.6667, 0.3333, 0.4754], ["Ga", 0.8333, 0.6667, 0.4754], ["Ga", 0.8333, 0.1667, 0.4754], ["N", 0.1667, 0.6667, 0.4621], ["N", 0.3333, 1.0, 0.4621], ["N", 0.1667, 0.1667, 0.4621], ["N", 0.3333, 0.5, 0.4621], ["N", 0.5, 0.8333, 0.4621], ["N", 0.5, 0.3333, 0.4621], ["N", 0.6667, 0.6667, 0.4621], ["N", 0.8333, 1.0, 0.4621], ["N", 0.6667, 0.1667, 0.4621], ["N", 0.8333, 0.5, 0.4621], ["N", 0.0, 0.8333, 0.4621], ["N", 1.0, 0.3333, 0.4621], ["Ga", 0.1667, 0.6667, 0.4214], ["Ga", 0.3333, 1.0, 0.4214], ["Ga", 0.1667, 0.1667, 0.4214], ["Ga", 0.3333, 0.5, 0.4214], ["Ga", 0.5, 0.8333, 0.4214], ["Ga", 0.5, 0.3333, 0.4214], ["Ga", 0.6667, 0.6667, 0.4214], ["Ga", 0.8333, 1.0, 0.4214], ["Ga", 0.6667, 0.1667, 0.4214], ["Ga", 0.8333, 0.5, 0.4214], ["Ga", 0.0, 0.8333, 0.4214], ["Ga", 1.0, 0.3333, 0.4214], ["N", 0.0, 0.5, 0.4081], ["N", 0.1667, 0.8333, 0.4081], ["N", 0.0, 0.0, 0.4081], ["N", 0.1667, 0.3333, 0.4081], ["N", 0.3333, 0.6667, 0.4081], ["N", 0.3333, 0.1667, 0.4081], ["N", 0.5, 0.5, 0.4081], ["N", 0.6667, 0.8333, 0.4081], ["N", 0.5, 0.0, 0.4081], ["N", 0.6667, 0.3333, 0.4081], ["N", 0.8333, 0.6667, 0.4081], ["N", 0.8333, 0.1667, 0.4081], ["Ga", 0.0, 0.5, 0.3674], ["Ga", 0.1667, 0.8333, 0.3674], ["Ga", 0.0, 0.0, 0.3674], ["Ga", 0.1667, 0.3333, 0.3674], ["Ga", 0.3333, 0.6667, 0.3674], ["Ga", 0.3333, 0.1667, 0.3674], ["Ga", 0.5, 0.5, 0.3674], ["Ga", 0.6667, 0.8333, 0.3674], ["Ga", 0.5, 0.0, 0.3674], ["Ga", 0.6667, 0.3333, 0.3674], ["Ga", 0.8333, 0.6667, 0.3674], ["Ga", 0.8333, 0.1667, 0.3674], ["N", 0.1667, 0.6667, 0.3541], ["N", 0.3333, 1.0, 0.3541], ["N", 0.1667, 0.1667, 0.3541], ["N", 0.3333, 0.5, 0.3541], ["N", 0.5, 0.8333, 0.3541], ["N", 0.5, 0.3333, 0.3541], ["N", 0.6667, 0.6667, 0.3541], ["N", 0.8333, 1.0, 0.3541], ["N", 0.6667, 0.1667, 0.3541], ["N", 0.8333, 0.5, 0.3541], ["N", 0.0, 0.8333, 0.3541], ["N", 1.0, 0.3333, 0.3541], ["H", 0.3333, 1.0, 0.3328], ["H", 0.1667, 0.1667, 0.3328], ["H", 0.3333, 0.5, 0.3328], ["H", 0.5, 0.8333, 0.3328], ["H", 0.6667, 0.6667, 0.3328], ["H", 0.6667, 0.1667, 0.3328], ["H", 0.8333, 0.5, 0.3328], ["H", 0.0, 0.8333, 0.3328], ["H", 1.0, 0.3333, 0.3328], ["Ga", 0.0035, 0.499, 0.0007], ["Ga", 0.1672, 0.8297, 0.0007], ["Ga", 0.9995, 0.999, 0.0013], ["Ga", 0.1686, 0.3315, 0.0012], ["Ga", 0.3391, 0.6717, 0.9999], ["Ga", 0.335, 0.1662, 0.9994], ["Ga", 0.5001, 0.4978, 0.9972], ["Ga", 0.6667, 0.8382, 0.0006], ["Ga", 0.4951, 0.0015, 0.9995], ["Ga", 0.6747, 0.3385, 0.9968], ["Ga", 0.8393, 0.669, 0.9997], ["Ga", 0.833, 0.1682, 0.002], ["N", 0.1692, 0.6647, 0.0138], ["N", 0.3306, 0.0002, 0.0137], ["N", 0.1684, 0.165, 0.0136], ["N", 0.3355, 0.5021, 0.0127], ["N", 0.5011, 0.8378, 0.014], ["N", 0.505, 0.3327, 0.0119], ["N", 0.668, 0.6682, 0.0113], ["N", 0.8338, 0.0019, 0.0145], ["N", 0.6646, 0.1682, 0.0124], ["N", 0.8373, 0.5016, 0.0131], ["N", 0.003, 0.8345, 0.0139], ["N", 0.002, 0.3329, 0.014], ["Ga", 0.1672, 0.6664, 0.0541], ["Ga", 0.333, 0.0003, 0.0539], ["Ga", 0.1673, 0.1662, 0.054], ["Ga", 0.3343, 0.5008, 0.0534], ["Ga", 0.5, 0.8342, 0.0541], ["Ga", 0.5012, 0.3333, 0.0528], ["Ga", 0.6665, 0.6663, 0.0529], ["Ga", 0.8333, 0.0001, 0.0545], ["Ga", 0.6657, 0.1672, 0.0534], ["Ga", 0.8333, 0.4997, 0.0536], ["Ga", 0.0004, 0.8332, 0.0541], ["Ga", 0.0006, 0.3336, 0.0544], ["N", 0.0, 0.5, 0.0673], ["N", 0.1667, 0.8333, 0.0673], ["N", 0.0, 0.0, 0.0673], ["N", 0.1667, 0.3333, 0.0673], ["N", 0.3333, 0.6667, 0.0673], ["N", 0.3333, 0.1667, 0.0673], ["N", 0.5, 0.5, 0.0673], ["N", 0.6667, 0.8333, 0.0673], ["N", 0.5, 0.0, 0.0673], ["N", 0.6667, 0.3333, 0.0673], ["N", 0.8333, 0.6667, 0.0673], ["N", 0.8333, 0.1667, 0.0673], ["Ga", 0.0, 0.5, 0.108], ["Ga", 0.1667, 0.8333, 0.108], ["Ga", 0.0, 0.0, 0.108], ["Ga", 0.1667, 0.3333, 0.108], ["Ga", 0.3333, 0.6667, 0.108], ["Ga", 0.3333, 0.1667, 0.108], ["Ga", 0.5, 0.5, 0.108], ["Ga", 0.6667, 0.8333, 0.108], ["Ga", 0.5, 0.0, 0.108], ["Ga", 0.6667, 0.3333, 0.108], ["Ga", 0.8333, 0.6667, 0.108], ["Ga", 0.8333, 0.1667, 0.108], ["N", 0.1667, 0.6667, 0.1213], ["N", 0.3333, 1.0, 0.1213], ["N", 0.1667, 0.1667, 0.1213], ["N", 0.3333, 0.5, 0.1213], ["N", 0.5, 0.8333, 0.1213], ["N", 0.5, 0.3333, 0.1213], ["N", 0.6667, 0.6667, 0.1213], ["N", 0.8333, 1.0, 0.1213], ["N", 0.6667, 0.1667, 0.1213], ["N", 0.8333, 0.5, 0.1213], ["N", 0.0, 0.8333, 0.1213], ["N", 1.0, 0.3333, 0.1213], ["Ga", 0.1667, 0.6667, 0.162], ["Ga", 0.3333, 1.0, 0.162], ["Ga", 0.1667, 0.1667, 0.162], ["Ga", 0.3333, 0.5, 0.162], ["Ga", 0.5, 0.8333, 0.162], ["Ga", 0.5, 0.3333, 0.162], ["Ga", 0.6667, 0.6667, 0.162], ["Ga", 0.8333, 1.0, 0.162], ["Ga", 0.6667, 0.1667, 0.162], ["Ga", 0.8333, 0.5, 0.162], ["Ga", 0.0, 0.8333, 0.162], ["Ga", 1.0, 0.3333, 0.162], ["N", 0.0, 0.5, 0.1753], ["N", 0.1667, 0.8333, 0.1753], ["N", 0.0, 0.0, 0.1753], ["N", 0.1667, 0.3333, 0.1753], ["N", 0.3333, 0.6667, 0.1753], ["N", 0.3333, 0.1667, 0.1753], ["N", 0.5, 0.5, 0.1753], ["N", 0.6667, 0.8333, 0.1753], ["N", 0.5, 0.0, 0.1753], ["N", 0.6667, 0.3333, 0.1753], ["N", 0.8333, 0.6667, 0.1753], ["N", 0.8333, 0.1667, 0.1753], ["Ga", 0.0, 0.5, 0.216], ["Ga", 0.1667, 0.8333, 0.216], ["Ga", 0.0, 0.0, 0.216], ["Ga", 0.1667, 0.3333, 0.216], ["Ga", 0.3333, 0.6667, 0.216], ["Ga", 0.3333, 0.1667, 0.216], ["Ga", 0.5, 0.5, 0.216], ["Ga", 0.6667, 0.8333, 0.216], ["Ga", 0.5, 0.0, 0.216], ["Ga", 0.6667, 0.3333, 0.216], ["Ga", 0.8333, 0.6667, 0.216], ["Ga", 0.8333, 0.1667, 0.216], ["N", 0.1667, 0.6667, 0.2293], ["N", 0.3333, 1.0, 0.2293], ["N", 0.1667, 0.1667, 0.2293], ["N", 0.3333, 0.5, 0.2293], ["N", 0.5, 0.8333, 0.2293], ["N", 0.5, 0.3333, 0.2293], ["N", 0.6667, 0.6667, 0.2293], ["N", 0.8333, 1.0, 0.2293], ["N", 0.6667, 0.1667, 0.2293], ["N", 0.8333, 0.5, 0.2293], ["N", 0.0, 0.8333, 0.2293], ["N", 1.0, 0.3333, 0.2293], ["H", 0.3333, 1.0, 0.2505], ["H", 0.1667, 0.1667, 0.2505], ["H", 0.3333, 0.5, 0.2505], ["H", 0.5, 0.8333, 0.2505], ["H", 0.6667, 0.6667, 0.2505], ["H", 0.6667, 0.1667, 0.2505], ["H", 0.8333, 0.5, 0.2505], ["H", 0.0, 0.8333, 0.2505], ["H", 1.0, 0.3333, 0.2505], ["Ga", 0.9905, 0.1515, 0.6447], ["O", 0.0276, 0.8476, 0.6728], ["O", 0.9762, 0.1948, 0.7753], ["O", 0.3353, 0.9618, 0.669], ["O", 0.9737, 0.6227, 0.7563], ["O", 0.8251, 0.3318, 0.8542], ["O", 0.3213, 0.9273, 0.908], ["O", 0.462, 0.998, 0.9613], ["Ga", 0.2105, 0.5276, 0.8415], ["O", 0.2131, 0.6927, 0.8407], ["Ga", 0.7907, 0.1519, 0.7718], ["Ga", 0.3293, 0.6806, 0.6975], ["O", 0.1984, 0.7442, 0.7068], ["Ga", 0.5566, 0.5913, 0.8462], ["O", 0.2494, 0.573, 0.7323], ["Ga", 0.125, 0.8155, 0.8981], ["Ga", 0.7705, 0.9444, 0.8287], ["O", 0.4775, 0.6655, 0.7737], ["O", 0.1385, 0.0595, 0.7624], ["O", 0.3749, 0.5404, 0.8596], ["O", 0.3798, 0.1883, 0.6196], ["O", 0.48, 0.468, 0.9605], ["Ga", 0.5269, 0.3814, 0.6407], ["Ga", 0.7781, 0.6135, 0.6864], ["O", 0.173, 0.9905, 0.7134], ["Ga", 0.1066, 0.2034, 0.751], ["O", 0.5179, 0.0596, 0.8585], ["Ga", 0.5365, 0.6499, 0.6424], ["O", 0.6431, 0.2778, 0.8167], ["O", 0.0678, 0.6501, 0.9164], ["Ga", 0.19, 0.6577, 0.9437], ["O", 0.9343, 0.2585, 0.9161], ["Ga", 0.5576, 0.9895, 0.7367], ["O", 0.661, 0.884, 0.9631], ["O", 0.1529, 0.1451, 0.668], ["O", 0.1284, 0.312, 0.6231], ["Ga", 0.2836, 0.9851, 0.9435], ["O", 0.4876, 0.7054, 0.6759], ["O", 0.9564, 0.4514, 0.7183], ["O", 0.7526, 0.0876, 0.7311], ["Ga", 0.5392, 0.418, 0.7285], ["O", 0.837, 0.6719, 0.9135], ["O", 0.1812, 0.8159, 0.9628], ["O", 0.6722, 0.7148, 0.8754], ["O", 0.1781, 0.8772, 0.6196], ["O", 0.7685, 0.1, 0.812], ["O", 0.7918, 0.318, 0.7671], ["O", 0.8295, 0.9243, 0.9169], ["O", 0.4981, 0.8179, 0.7206], ["O", 0.1858, 0.5434, 0.6732], ["Ga", 0.5005, 0.9926, 0.8926], ["Ga", 0.6882, 0.874, 0.8912], ["O", 0.8758, 0.014, 0.6731], ["O", 0.5025, 0.5018, 0.6171], ["O", 0.0345, 0.4979, 0.962], ["Ga", 0.7582, 0.2501, 0.9347], ["O", 0.8762, 0.6899, 0.6194], ["O", 0.0077, 0.764, 0.8659], ["Al", 0.9235, 0.683, 0.7862], ["O", 0.4585, 0.0739, 0.7221], ["Ga", 0.1027, 0.607, 0.7347], ["Ga", 0.07, 0.7166, 0.8338], ["Ga", 0.2733, 0.455, 0.8934], ["O", 0.9444, 0.2752, 0.6722], ["O", 0.129, 0.4067, 0.8134], ["Ga", 0.0274, 0.0105, 0.6932], ["Ga", 0.5045, 0.1086, 0.6846], ["Ga", 0.3077, 0.1049, 0.7404], ["O", 0.6428, 0.0702, 0.6747], ["O", 0.6466, 0.5667, 0.659], ["O", 0.9528, 0.9724, 0.9641], ["O", 0.1104, 0.4215, 0.8726], ["Ga", 0.8534, 0.5191, 0.6328], ["Ga", 0.8099, 0.6658, 0.877], ["Ga", 0.9255, 0.8354, 0.9367], ["Ga", 0.2433, 0.4653, 0.6453], ["O", 0.9901, 0.4893, 0.6208], ["O", 0.2806, 0.364, 0.7628], ["Al", 0.3678, 0.5422, 0.751], ["O", 0.1042, 0.9338, 0.9218], ["O", 0.4919, 0.5553, 0.7247], ["Ga", 0.0686, 0.3654, 0.9418], ["Ga", 0.6815, 0.1492, 0.8404], ["O", 0.3521, 0.6257, 0.6238], ["Ga", 0.9927, 0.4552, 0.6804], ["O", 0.5022, 0.0, 0.6208], ["O", 0.96, 0.0227, 0.8194], ["O", 0.63, 0.4123, 0.7601], ["O", 0.6997, 0.5246, 0.8526], ["O", 0.8987, 0.5524, 0.6698], ["Ga", 0.8705, 0.5481, 0.9359], ["Ga", 0.6167, 0.6539, 0.7895], ["Ga", 0.0118, 0.8578, 0.6351], ["O", 0.9948, 0.0021, 0.6209], ["Ga", 0.9353, 0.3692, 0.8862], ["O", 0.7054, 0.4603, 0.7105], ["O", 0.7775, 0.7614, 0.7043], ["O", 0.6524, 0.7567, 0.8224], ["Ga", 0.5092, 0.8739, 0.9444], ["O", 0.36, 0.7102, 0.9615], ["O", 0.7883, 0.7058, 0.7772], ["O", 0.8235, 0.1281, 0.6228], ["O", 0.212, 0.1951, 0.8135], ["O", 0.7405, 0.0007, 0.8625], ["O", 0.506, 0.48, 0.8105], ["Ga", 0.656, 0.0004, 0.6403], ["Al", 0.7658, 0.4311, 0.8339], ["Ga", 0.3311, 0.3226, 0.9445], ["O", 0.5855, 0.0612, 0.772], ["O", 0.8465, 0.1811, 0.9632], ["O", 0.3192, 0.1541, 0.9599], ["O", 0.2176, 0.5173, 0.9239], ["O", 0.8199, 0.4072, 0.9093], ["O", 0.3641, 0.2683, 0.7177], ["Al", 0.3193, 0.2618, 0.6811], ["O", 0.4047, 0.1868, 0.7748], ["Ga", 0.1034, 0.0108, 0.7999], ["O", 0.0219, 0.1458, 0.7174], ["Ga", 0.0476, 0.2216, 0.8123], ["Ga", 0.3502, 0.019, 0.6326], ["Ga", 0.8554, 0.1338, 0.6987], ["Ga", 0.8319, 0.0234, 0.9474], ["Ga", 0.8095, 0.4496, 0.7415], ["O", 0.0729, 0.8316, 0.8032], ["O", 0.9071, 0.5735, 0.8156], ["O", 0.3066, 0.3251, 0.9077], ["Ga", 0.5968, 0.2421, 0.7794], ["Ga", 0.3668, 0.32, 0.7934], ["O", 0.6782, 0.376, 0.6217], ["O", 0.5138, 0.8322, 0.906], ["O", 0.8808, 0.6802, 0.9624], ["O", 0.6435, 0.8313, 0.6248], ["Al", 0.1839, 0.8761, 0.6901], ["O", 0.1635, 0.3025, 0.9628], ["O", 0.6399, 0.0835, 0.9193], ["O", 0.4737, 0.2487, 0.6705], ["O", 0.7328, 0.3676, 0.9595], ["Ga", 0.6022, 0.7333, 0.7077], ["O", 0.3626, 0.4141, 0.6627]]}, "structure_after_r2scan": {"lattice_angstrom": [[9.567, 5.524, 0.0], [-9.567, 5.524, 0.0], [0.0, 0.0, 48.096]], "sites_fractional": [["Ga", 0.9991, 0.4958, 0.5838], ["Ga", 0.1662, 0.8328, 0.5816], ["Ga", 0.9975, 0.0002, 0.5825], ["Ga", 0.16, 0.3275, 0.5848], ["Ga", 0.3325, 0.6575, 0.5867], ["Ga", 0.3358, 0.1696, 0.5823], ["Ga", 0.497, 0.498, 0.58], ["Ga", 0.6645, 0.8319, 0.5855], ["Ga", 0.5001, 0.9973, 0.5821], ["Ga", 0.6645, 0.3349, 0.5834], ["Ga", 0.8346, 0.6683, 0.5812], ["Ga", 0.8312, 0.1632, 0.5852], ["N", 0.1691, 0.665, 0.5715], ["N", 0.3346, 0.0001, 0.5695], ["N", 0.1663, 0.1659, 0.5704], ["N", 0.3255, 0.4931, 0.5697], ["N", 0.4965, 0.8271, 0.5711], ["N", 0.5009, 0.3331, 0.5685], ["N", 0.6672, 0.6695, 0.5701], ["N", 0.8287, 0.9965, 0.5702], ["N", 0.667, 0.1676, 0.571], ["N", 0.833, 0.4997, 0.5696], ["N", 0.0009, 0.8354, 0.569], ["N", 0.9957, 0.3277, 0.5703], ["Ga", 0.1677, 0.6659, 0.5302], ["Ga", 0.3339, 0.0003, 0.5291], ["Ga", 0.1668, 0.1674, 0.5296], ["Ga", 0.3309, 0.499, 0.5295], ["Ga", 0.4992, 0.8314, 0.5301], ["Ga", 0.5006, 0.3331, 0.5286], ["Ga", 0.6672, 0.6683, 0.5293], ["Ga", 0.832, 0.9994, 0.5298], ["Ga", 0.6676, 0.1674, 0.5299], ["Ga", 0.8334, 0.4996, 0.5293], ["Ga", 0.0003, 0.8341, 0.5288], ["Ga", 0.9993, 0.3322, 0.5299], ["N", 0.0, 0.5, 0.5161], ["N", 0.1667, 0.8333, 0.5161], ["N", 0.0, 0.0, 0.5161], ["N", 0.1667, 0.3333, 0.5161], ["N", 0.3333, 0.6667, 0.5161], ["N", 0.3333, 0.1667, 0.5161], ["N", 0.5, 0.5, 0.5161], ["N", 0.6667, 0.8333, 0.5161], ["N", 0.5, 0.0, 0.5161], ["N", 0.6667, 0.3333, 0.5161], ["N", 0.8333, 0.6667, 0.5161], ["N", 0.8333, 0.1667, 0.5161], ["Ga", 0.0, 0.5, 0.4754], ["Ga", 0.1667, 0.8333, 0.4754], ["Ga", 0.0, 0.0, 0.4754], ["Ga", 0.1667, 0.3333, 0.4754], ["Ga", 0.3333, 0.6667, 0.4754], ["Ga", 0.3333, 0.1667, 0.4754], ["Ga", 0.5, 0.5, 0.4754], ["Ga", 0.6667, 0.8333, 0.4754], ["Ga", 0.5, 0.0, 0.4754], ["Ga", 0.6667, 0.3333, 0.4754], ["Ga", 0.8333, 0.6667, 0.4754], ["Ga", 0.8333, 0.1667, 0.4754], ["N", 0.1667, 0.6667, 0.4621], ["N", 0.3333, 1.0, 0.4621], ["N", 0.1667, 0.1667, 0.4621], ["N", 0.3333, 0.5, 0.4621], ["N", 0.5, 0.8333, 0.4621], ["N", 0.5, 0.3333, 0.4621], ["N", 0.6667, 0.6667, 0.4621], ["N", 0.8333, 1.0, 0.4621], ["N", 0.6667, 0.1667, 0.4621], ["N", 0.8333, 0.5, 0.4621], ["N", 0.0, 0.8333, 0.4621], ["N", 1.0, 0.3333, 0.4621], ["Ga", 0.1667, 0.6667, 0.4214], ["Ga", 0.3333, 1.0, 0.4214], ["Ga", 0.1667, 0.1667, 0.4214], ["Ga", 0.3333, 0.5, 0.4214], ["Ga", 0.5, 0.8333, 0.4214], ["Ga", 0.5, 0.3333, 0.4214], ["Ga", 0.6667, 0.6667, 0.4214], ["Ga", 0.8333, 1.0, 0.4214], ["Ga", 0.6667, 0.1667, 0.4214], ["Ga", 0.8333, 0.5, 0.4214], ["Ga", 0.0, 0.8333, 0.4214], ["Ga", 1.0, 0.3333, 0.4214], ["N", 0.0, 0.5, 0.4081], ["N", 0.1667, 0.8333, 0.4081], ["N", 0.0, 0.0, 0.4081], ["N", 0.1667, 0.3333, 0.4081], ["N", 0.3333, 0.6667, 0.4081], ["N", 0.3333, 0.1667, 0.4081], ["N", 0.5, 0.5, 0.4081], ["N", 0.6667, 0.8333, 0.4081], ["N", 0.5, 0.0, 0.4081], ["N", 0.6667, 0.3333, 0.4081], ["N", 0.8333, 0.6667, 0.4081], ["N", 0.8333, 0.1667, 0.4081], ["Ga", 0.0, 0.5, 0.3674], ["Ga", 0.1667, 0.8333, 0.3674], ["Ga", 0.0, 0.0, 0.3674], ["Ga", 0.1667, 0.3333, 0.3674], ["Ga", 0.3333, 0.6667, 0.3674], ["Ga", 0.3333, 0.1667, 0.3674], ["Ga", 0.5, 0.5, 0.3674], ["Ga", 0.6667, 0.8333, 0.3674], ["Ga", 0.5, 0.0, 0.3674], ["Ga", 0.6667, 0.3333, 0.3674], ["Ga", 0.8333, 0.6667, 0.3674], ["Ga", 0.8333, 0.1667, 0.3674], ["N", 0.1667, 0.6667, 0.3541], ["N", 0.3333, 1.0, 0.3541], ["N", 0.1667, 0.1667, 0.3541], ["N", 0.3333, 0.5, 0.3541], ["N", 0.5, 0.8333, 0.3541], ["N", 0.5, 0.3333, 0.3541], ["N", 0.6667, 0.6667, 0.3541], ["N", 0.8333, 1.0, 0.3541], ["N", 0.6667, 0.1667, 0.3541], ["N", 0.8333, 0.5, 0.3541], ["N", 0.0, 0.8333, 0.3541], ["N", 1.0, 0.3333, 0.3541], ["H", 0.3333, 1.0, 0.3328], ["H", 0.1667, 0.1667, 0.3328], ["H", 0.3333, 0.5, 0.3328], ["H", 0.5, 0.8333, 0.3328], ["H", 0.6667, 0.6667, 0.3328], ["H", 0.6667, 0.1667, 0.3328], ["H", 0.8333, 0.5, 0.3328], ["H", 0.0, 0.8333, 0.3328], ["H", 1.0, 0.3333, 0.3328], ["Ga", 0.0023, 0.5008, 0.002], ["Ga", 0.1695, 0.8328, 0.9998], ["Ga", 0.9981, 0.9988, 0.9997], ["Ga", 0.1644, 0.3312, 0.0008], ["Ga", 0.3366, 0.6702, 0.0008], ["Ga", 0.3323, 0.164, 0.9988], ["Ga", 0.495, 0.4955, 0.9976], ["Ga", 0.67, 0.8392, 0.9999], ["Ga", 0.5026, 0.0057, 0.9998], ["Ga", 0.6708, 0.3393, 0.9992], ["Ga", 0.8387, 0.6684, 0.0004], ["Ga", 0.833, 0.1679, 0.0018], ["N", 0.1692, 0.6678, 0.0139], ["N", 0.3352, 0.0015, 0.013], ["N", 0.1669, 0.1645, 0.0131], ["N", 0.3317, 0.501, 0.0131], ["N", 0.5021, 0.8377, 0.0134], ["N", 0.5, 0.3311, 0.0124], ["N", 0.6662, 0.6665, 0.0111], ["N", 0.8351, 0.0027, 0.0142], ["N", 0.6676, 0.1709, 0.0134], ["N", 0.8358, 0.5018, 0.014], ["N", 0.0042, 0.8361, 0.0135], ["N", 0.9999, 0.3332, 0.0143], ["Ga", 0.1673, 0.6673, 0.0542], ["Ga", 0.3337, 0.0006, 0.0536], ["Ga", 0.1668, 0.1659, 0.0537], ["Ga", 0.3334, 0.5002, 0.0536], ["Ga", 0.5004, 0.8343, 0.0539], ["Ga", 0.4999, 0.3328, 0.0531], ["Ga", 0.6661, 0.6662, 0.0529], ["Ga", 0.8337, 0.0003, 0.0543], ["Ga", 0.6663, 0.1674, 0.0539], ["Ga", 0.8332, 0.4999, 0.0542], ["Ga", 0.001, 0.8341, 0.0538], ["Ga", 0.0002, 0.3333, 0.0545], ["N", 0.0, 0.5, 0.0673], ["N", 0.1667, 0.8333, 0.0673], ["N", 0.0, 0.0, 0.0673], ["N", 0.1667, 0.3333, 0.0673], ["N", 0.3333, 0.6667, 0.0673], ["N", 0.3333, 0.1667, 0.0673], ["N", 0.5, 0.5, 0.0673], ["N", 0.6667, 0.8333, 0.0673], ["N", 0.5, 0.0, 0.0673], ["N", 0.6667, 0.3333, 0.0673], ["N", 0.8333, 0.6667, 0.0673], ["N", 0.8333, 0.1667, 0.0673], ["Ga", 0.0, 0.5, 0.108], ["Ga", 0.1667, 0.8333, 0.108], ["Ga", 0.0, 0.0, 0.108], ["Ga", 0.1667, 0.3333, 0.108], ["Ga", 0.3333, 0.6667, 0.108], ["Ga", 0.3333, 0.1667, 0.108], ["Ga", 0.5, 0.5, 0.108], ["Ga", 0.6667, 0.8333, 0.108], ["Ga", 0.5, 0.0, 0.108], ["Ga", 0.6667, 0.3333, 0.108], ["Ga", 0.8333, 0.6667, 0.108], ["Ga", 0.8333, 0.1667, 0.108], ["N", 0.1667, 0.6667, 0.1213], ["N", 0.3333, 1.0, 0.1213], ["N", 0.1667, 0.1667, 0.1213], ["N", 0.3333, 0.5, 0.1213], ["N", 0.5, 0.8333, 0.1213], ["N", 0.5, 0.3333, 0.1213], ["N", 0.6667, 0.6667, 0.1213], ["N", 0.8333, 1.0, 0.1213], ["N", 0.6667, 0.1667, 0.1213], ["N", 0.8333, 0.5, 0.1213], ["N", 0.0, 0.8333, 0.1213], ["N", 1.0, 0.3333, 0.1213], ["Ga", 0.1667, 0.6667, 0.162], ["Ga", 0.3333, 1.0, 0.162], ["Ga", 0.1667, 0.1667, 0.162], ["Ga", 0.3333, 0.5, 0.162], ["Ga", 0.5, 0.8333, 0.162], ["Ga", 0.5, 0.3333, 0.162], ["Ga", 0.6667, 0.6667, 0.162], ["Ga", 0.8333, 1.0, 0.162], ["Ga", 0.6667, 0.1667, 0.162], ["Ga", 0.8333, 0.5, 0.162], ["Ga", 0.0, 0.8333, 0.162], ["Ga", 1.0, 0.3333, 0.162], ["N", 0.0, 0.5, 0.1753], ["N", 0.1667, 0.8333, 0.1753], ["N", 0.0, 0.0, 0.1753], ["N", 0.1667, 0.3333, 0.1753], ["N", 0.3333, 0.6667, 0.1753], ["N", 0.3333, 0.1667, 0.1753], ["N", 0.5, 0.5, 0.1753], ["N", 0.6667, 0.8333, 0.1753], ["N", 0.5, 0.0, 0.1753], ["N", 0.6667, 0.3333, 0.1753], ["N", 0.8333, 0.6667, 0.1753], ["N", 0.8333, 0.1667, 0.1753], ["Ga", 0.0, 0.5, 0.216], ["Ga", 0.1667, 0.8333, 0.216], ["Ga", 0.0, 0.0, 0.216], ["Ga", 0.1667, 0.3333, 0.216], ["Ga", 0.3333, 0.6667, 0.216], ["Ga", 0.3333, 0.1667, 0.216], ["Ga", 0.5, 0.5, 0.216], ["Ga", 0.6667, 0.8333, 0.216], ["Ga", 0.5, 0.0, 0.216], ["Ga", 0.6667, 0.3333, 0.216], ["Ga", 0.8333, 0.6667, 0.216], ["Ga", 0.8333, 0.1667, 0.216], ["N", 0.1667, 0.6667, 0.2293], ["N", 0.3333, 1.0, 0.2293], ["N", 0.1667, 0.1667, 0.2293], ["N", 0.3333, 0.5, 0.2293], ["N", 0.5, 0.8333, 0.2293], ["N", 0.5, 0.3333, 0.2293], ["N", 0.6667, 0.6667, 0.2293], ["N", 0.8333, 1.0, 0.2293], ["N", 0.6667, 0.1667, 0.2293], ["N", 0.8333, 0.5, 0.2293], ["N", 0.0, 0.8333, 0.2293], ["N", 1.0, 0.3333, 0.2293], ["H", 0.3333, 1.0, 0.2505], ["H", 0.1667, 0.1667, 0.2505], ["H", 0.3333, 0.5, 0.2505], ["H", 0.5, 0.8333, 0.2505], ["H", 0.6667, 0.6667, 0.2505], ["H", 0.6667, 0.1667, 0.2505], ["H", 0.8333, 0.5, 0.2505], ["H", 0.0, 0.8333, 0.2505], ["H", 1.0, 0.3333, 0.2505], ["Ga", 0.9818, 0.142, 0.6453], ["O", 0.0157, 0.8343, 0.6727], ["O", 0.9502, 0.1614, 0.7761], ["O", 0.323, 0.9497, 0.6693], ["O", 0.9518, 0.5976, 0.7576], ["O", 0.7817, 0.2866, 0.8577], ["O", 0.3007, 0.9302, 0.9063], ["O", 0.5209, 0.0263, 0.9606], ["Ga", 0.1608, 0.4824, 0.8447], ["O", 0.1665, 0.6491, 0.8461], ["Ga", 0.7682, 0.1255, 0.7723], ["Ga", 0.3144, 0.6637, 0.6987], ["O", 0.1828, 0.7284, 0.7077], ["Ga", 0.5157, 0.5544, 0.8484], ["O", 0.2312, 0.555, 0.7333], ["Ga", 0.1053, 0.7969, 0.8963], ["Ga", 0.7444, 0.9123, 0.8299], ["O", 0.4523, 0.6359, 0.7755], ["O", 0.1165, 0.032, 0.7631], ["O", 0.3319, 0.5018, 0.8609], ["O", 0.3737, 0.1814, 0.62], ["O", 0.4547, 0.4564, 0.9615], ["Ga", 0.5157, 0.3715, 0.6411], ["Ga", 0.7634, 0.596, 0.6873], ["O", 0.1577, 0.9733, 0.7136], ["Ga", 0.0827, 0.1754, 0.752], ["O", 0.4834, 0.0067, 0.8557], ["Ga", 0.5298, 0.6427, 0.6426], ["O", 0.6165, 0.2491, 0.817], ["O", 0.0624, 0.6459, 0.9176], ["Ga", 0.1841, 0.6399, 0.9425], ["O", 0.9404, 0.1794, 0.9157], ["Ga", 0.5392, 0.9694, 0.7366], ["O", 0.6707, 0.8815, 0.9625], ["O", 0.1392, 0.1319, 0.6687], ["O", 0.1206, 0.3041, 0.6235], ["Ga", 0.234, 0.9781, 0.9394], ["O", 0.4737, 0.6872, 0.6764], ["O", 0.9402, 0.433, 0.7185], ["O", 0.7333, 0.0667, 0.7311], ["Ga", 0.5227, 0.3989, 0.7291], ["O", 0.8072, 0.62, 0.9154], ["O", 0.1989, 0.83, 0.9622], ["O", 0.6275, 0.6678, 0.8789], ["O", 0.1717, 0.8719, 0.6197], ["O", 0.7414, 0.0673, 0.8126], ["O", 0.7715, 0.2929, 0.7675], ["O", 0.7978, 0.8779, 0.9173], ["O", 0.4807, 0.7965, 0.7215], ["O", 0.1739, 0.5279, 0.6741], ["Ga", 0.4814, 0.9855, 0.8925], ["Ga", 0.6594, 0.8385, 0.8918], ["O", 0.8618, 0.9985, 0.6729], ["O", 0.4943, 0.4946, 0.6174], ["O", 0.0236, 0.4998, 0.9634], ["Ga", 0.6904, 0.2016, 0.943], ["O", 0.8696, 0.6832, 0.6196], ["O", 0.9713, 0.7355, 0.8671], ["Al", 0.8957, 0.6511, 0.7877], ["O", 0.4425, 0.0562, 0.7224], ["Ga", 0.0842, 0.589, 0.7352], ["Ga", 0.0328, 0.6822, 0.8357], ["Ga", 0.2262, 0.4056, 0.8939], ["O", 0.9332, 0.2595, 0.6731], ["O", 0.0869, 0.37, 0.8152], ["Ga", 0.0129, 0.9942, 0.6934], ["Ga", 0.4922, 0.095, 0.6852], ["Ga", 0.289, 0.086, 0.7409], ["O", 0.6317, 0.0577, 0.6752], ["O", 0.6363, 0.5552, 0.6594], ["O", 0.9505, 0.9636, 0.9624], ["O", 0.0603, 0.3581, 0.874], ["Ga", 0.845, 0.5125, 0.6333], ["Ga", 0.7723, 0.6264, 0.8794], ["Ga", 0.8915, 0.7993, 0.9367], ["Ga", 0.2365, 0.4568, 0.6457], ["O", 0.9826, 0.4839, 0.6212], ["O", 0.2553, 0.3382, 0.7636], ["Al", 0.3455, 0.5172, 0.7518], ["O", 0.0656, 0.9062, 0.9193], ["O", 0.4726, 0.5344, 0.7256], ["Ga", 0.0181, 0.3384, 0.9411], ["Ga", 0.6461, 0.1157, 0.8389], ["O", 0.3435, 0.6178, 0.6242], ["Ga", 0.98, 0.4392, 0.6807], ["O", 0.4957, 0.9938, 0.6212], ["O", 0.9321, 0.9889, 0.8198], ["O", 0.612, 0.3905, 0.7607], ["O", 0.6662, 0.4853, 0.8551], ["O", 0.8857, 0.5373, 0.6705], ["Ga", 0.8736, 0.5244, 0.9384], ["Ga", 0.5896, 0.6233, 0.792], ["Ga", 0.0048, 0.8507, 0.6352], ["O", 0.9878, 0.9951, 0.6211], ["Ga", 0.8753, 0.2682, 0.8892], ["O", 0.6892, 0.4419, 0.7111], ["O", 0.7614, 0.7423, 0.7055], ["O", 0.6216, 0.723, 0.8254], ["Ga", 0.509, 0.8584, 0.9472], ["O", 0.3523, 0.7025, 0.9618], ["O", 0.7623, 0.679, 0.7797], ["O", 0.816, 0.1206, 0.6231], ["O", 0.184, 0.1644, 0.8139], ["O", 0.7247, 0.9692, 0.8642], ["O", 0.4756, 0.4484, 0.8127], ["Ga", 0.6491, 0.9928, 0.6406], ["Al", 0.7357, 0.396, 0.8364], ["Ga", 0.3042, 0.3135, 0.9454], ["O", 0.5635, 0.0376, 0.7721], ["O", 0.8346, 0.1764, 0.9626], ["O", 0.3019, 0.1439, 0.9593], ["O", 0.1845, 0.4859, 0.9239], ["O", 0.8652, 0.3651, 0.921], ["O", 0.3478, 0.2498, 0.718], ["Al", 0.3072, 0.2468, 0.6814], ["O", 0.3844, 0.1651, 0.775], ["Ga", 0.0756, 0.9787, 0.8005], ["O", 0.0018, 0.1232, 0.7181], ["Ga", 0.0179, 0.1872, 0.8134], ["Ga", 0.3433, 0.0119, 0.6332], ["Ga", 0.8384, 0.1147, 0.699], ["Ga", 0.851, 0.0296, 0.9418], ["Ga", 0.7912, 0.426, 0.7421], ["O", 0.0448, 0.7989, 0.8048], ["O", 0.8739, 0.5384, 0.8172], ["O", 0.2888, 0.2991, 0.9085], ["Ga", 0.5762, 0.2192, 0.7794], ["Ga", 0.3393, 0.2912, 0.7943], ["O", 0.6704, 0.3704, 0.6219], ["O", 0.5048, 0.8369, 0.9088], ["O", 0.8791, 0.6678, 0.9634], ["O", 0.6362, 0.8238, 0.6252], ["Al", 0.1708, 0.8608, 0.6903], ["O", 0.1377, 0.2951, 0.9631], ["O", 0.6466, 0.1219, 0.9087], ["O", 0.4628, 0.2355, 0.6709], ["O", 0.7056, 0.3563, 0.961], ["Ga", 0.5851, 0.7117, 0.7084], ["O", 0.3514, 0.3985, 0.6627]]}, "definitions": "The barrier for holes is the channel's valence edge less the insulator's, and that for electrons is the insulator's conduction edge less the channel's. By our own rule, the glass's valence edge passes over one filled level for every 20 anions, which in oxides usually puts it 0.2 to 0.7 eV under the highest, and with nitrogen can put it further. Its conduction edge passes over up to as many empty levels that are spread over fewer than ten atoms.", "run_times": ["r²SCAN and HSE06 on the channel's crystal (4 atoms): 11 s on 16 vCPUs (Intel Xeon).", "melt, quench and vibrations of the glass with PET-MAD, 6 runs (125 atoms): 2,692 to 2,818 s each on 4 vCPUs (AMD EPYC).", "r²SCAN relaxation of the glass in the DFT code, 6 runs (125 atoms): 127 to 565 s each on 16 vCPUs (AMD EPYC, Intel Xeon).", "levels of the glass in the DFT code, once with HSE06 and twice with dielectric-dependent PBE0, 6 runs (125 atoms): 370 to 1,237 s each on 16 vCPUs (AMD EPYC, Intel Xeon).", "melt and quench of the insulator on the channel with PET-MAD, 10 runs (307 atoms): 1,261 to 2,136 s each on 16 vCPUs (AMD EPYC).", "r²SCAN relaxation of the stack in the DFT code, 10 runs (397 atoms): 317 to 622 s each on 16 vCPUs (AMD EPYC, Intel Xeon)."]}